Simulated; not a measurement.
{"formula": "CuTa2O6", "space_group": "P4_2/mnm", "property": "a calculation that gave no result", "of": {"calculation": "a core-hole calculation", "settings": {"element": "O", "functional": "hse06"}}, "method": {"name": "a core-hole calculation in HSE06, for the crystal as relaxed in r²SCAN", "program": "dft"}, "notes": ["The remaining notes are on the crystal's structure and ground state.", "A real form can lie above another if it is made at high pressure or temperature. DFT can also misrank two forms, as r²SCAN puts rutile above anatase, and hcp Co above bcc.", "r²SCAN can choose the wrong magnetic order, or give one to a crystal that really has none."], "caution": "The crystal's structure or ground state is in some doubt; see the notes after the results.", "structure": {"cell": {"a": 4.696, "c": 9.267}, "sites": [["Cu", "2a", 0, 0, 0], ["Ta", "4e", 0, 0, 0.3316], ["O", "4f", 0.3054, 0.3054, 0], ["O", "8j", 0.2952, 0.2952, 0.3212]], "relaxed_in": "r²SCAN", "starting_structure": "a calculated one from the Materials Project"}, "ground_state": {"method": "r²SCAN", "program": "dft", "energy_above_hull_meV_per_atom": 43, "magnetic_order": "antiferromagnetic"}, "notes_on_the_results": {"notes": ["The electrons did not reach self-consistency.", "The remaining notes are on the crystal's structure and ground state.", "Another structure of this formula, one from OQMD in space group Pmmm, lies 41 meV per atom below the crystal.", "Without a U, the gap in r²SCAN of a compound with moments on an open d shell can be several times too narrow."]}, "run_times": {"this_calculation": ["HSE06 single point (36 atoms, 54 k-points, spin-polarised): 2.9 min on 16 vCPUs (AMD EPYC).", "PBEsol+U DFPT permittivity and Born charges with their ground state (36 atoms, 90 k-points, further k-points of its own for the field's response, spin-polarised): 3.1 min on 16 vCPUs (AMD EPYC).", "pydefect, image-charge correction: 2 s on 4 vCPUs (AMD EPYC).", "HSE06 ΔSCF core-level binding energy from a ground state and a core-hole run, with its SCF unconverged (72 atoms, 3×3×3 k-mesh, spin-polarised): 18 min on 32 vCPUs (Intel Xeon).", "Together these used 11 vCPU-hours."]}}